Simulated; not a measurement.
{"material": "amorphous SiO₂/largely crystalline HfO₂ with an oxide layer of 50% Dy and 50% Zr, at 10.9×10¹⁴ cations/cm²", "family": "thinner and thicker dipole layers between amorphous silica and largely crystalline hafnia", "design": {"dopant": "Dy", "codopant": "Zr", "share": 50, "cations": 12}, "added_cations_1e14_per_cm2": {"Dy": 5.44, "Zr": 5.44}, "method": "Learned potentials made this structure. NEP89 quenched the two films, and PET-MAD relaxed them, and then, with every mass set to 25 u, melted the middle of the stack at 5000 K, held it at 3200 K for 4.5 ps, cooled it to 1400 K in 9 ps and then to 100 K, and relaxed it. r²SCAN in our DFT code at 500 eV (PAW, Γ point, dipole correction) then relaxed it for up to 12 steps, towards 0.12 eV/Å. Atoms tagged 0 stayed where the potentials put them, and those tagged 2 moved as one body. The undoped stacks' and crystalline oxides' values were calculated beforehand in our DFT code, with the same PAW files. A threshold shift is the vacuum step of a blank, which is the same stack with a layer of HfO₂, less this stack's. The learned potential is poor for open 4f shells, so it melted Y in place of Dy, and only the DFT relaxation tells the two apart. There Dy is trivalent, with its 4f electrons held in the core, so their levels are left out of the gap. The blank's layer has as many cations as this one. What HSE06 adds to the blank is taken from a blank with eight. No cell was tested for whether bonds still join the silica to the hafnia.", "check_against_measurements": "At this dose the method failed its check. With La, Al and Y, mean shifts from the blank were 0.37 V off, where predicting no shift gives 0.29, though the three came out in the measured order. From the stack with no layer, which wasn't the check's zero, they were 0.20 V off. The measured values were interpolated or scaled from other doses, and the other elements and quantities are unchecked at this one. Measured with Dy alone, in other stacks: about −0.25 V from a 1 nm cap, of which an unknown share reached the interface (Van Elshocht et al., Journal of Vacuum Science and Technology B 27, 209, 2009). No measured shift was compared for Zr.", "limits": "There is no silicon channel, gate metal or fixed charge, and the layer was put at the interface by hand. The potentials have no explicit long-range electrostatics. PET-MAD's energies favour large dipoles more than r²SCAN's do, so it probably exaggerates differences between layers. The slab's free faces can set its gap. The melt's height is fixed by an assumed volume for each oxide, which the added thickness mostly repeats.", "note": "This is one small glass. Its step scatters from glass to glass by 0.6 to 1.2 V, depending on the layer, so only the mean of many is a prediction. A state's shares are as our DFT code divides it among the atoms, and another division would give other shares.", "caution": "Some of these results are doubtful; see the notes after them.", "zero_of_the_shifts": "The blank only adds HfO₂ to HfO₂, which should shift nothing, yet its vacuum step lies 0.41 ± 0.05 V from that of the stack with no layer, for an unknown cause. So the zero of these shifts is unsure by about that much, and those from the blank were mostly more negative than the measured ones. This layer's mean shift is negative from the blank and positive from the stack with no layer, so the calculation doesn't show which way it moves a threshold.", "threshold_shift_of_all_cells_V": {"mean": -0.297, "standard_error": 0.068, "cells": 128, "mean_from_the_stack_with_no_layer": 0.113}, "r2SCAN": {"vacuum_step_hafnia_less_silica_eV": -1.445, "slab_gap_eV": 4.18, "highest_filled_state_shares": {"Si": 0.0, "O": 0.95, "Hf": 0.04, "Zr": 0.0, "Dy": 0.0}, "lowest_empty_state_shares": {"Si": 0.0, "O": 0.34, "Hf": 0.06, "Zr": 0.56, "Dy": 0.03}, "threshold_shift_V": -0.782, "largest_force_left_eV_per_angstrom": 0.088, "dopants": {"Dy": {"effective_coordination_number": 5.73, "oxygen_bond_angstrom": 2.286, "share_of_its_oxygens_on_Si": 0.38, "share_of_its_oxygens_on_Hf": 0.45}, "Zr": {"effective_coordination_number": 5.54, "oxygen_bond_angstrom": 2.107, "share_of_its_oxygens_on_Si": 0.46, "share_of_its_oxygens_on_Hf": 0.27}}, "Si_O_Si_bridges": 40, "oxygens_on_one_Si": 16, "O_O_bonds": 0}, "structure_from_the_learned_potentials": {"cell_angstrom": [10.5, 10.5, 31.0], "elements": "Si O O O O O O Si O Si O O Si O Si Si O O O O O O O Si O Si Si Si O Si O O Si O Si O O O Si Si O O O O O O Si Si O O O O O O Si Si O O O O O Si Si O O O O Si O Si O Si O Hf Hf O Hf Hf Hf O O Hf Hf O O Hf Hf O Hf O O O O O O O Hf O Hf Hf O O O Hf O O O O O O Hf O O Hf O O O Hf O O O Hf O O O Hf O Hf O O O O O O O Hf Hf O Hf Hf O O O O Zr O Zr O O Dy O O O O O Zr O O Dy Zr Zr O Dy Dy O O O Dy O Zr O O O O O O Dy", "tags": "000101010101000101100110101010011100000101101001111000110010110010111110122221212221221211212122211112212211221111111222222112211121212112212111111111111111111111111111111111111", "positions_angstrom": [[4.192, 7.309, 6.54], [10.113, 2.678, 7.216], [5.676, 0.878, 5.418], [5.763, 3.003, 11.692], [7.445, 2.252, 6.923], [7.907, 10.115, 16.861], [2.158, 2.069, 6.694], [5.618, 9.997, 11.32], [2.629, 6.923, 6.312], [0.892, 5.165, 13.02], [1.363, 6.406, 8.64], [2.167, 7.087, 11.01], [7.486, 5.762, 8.874], [6.693, 7.176, 8.761], [5.198, 10.013, 6.237], [8.321, 0.297, 10.051], [8.448, 8.192, 6.673], [4.537, 6.229, 10.425], [5.555, 9.466, 15.827], [10.499, 6.681, 6.272], [5.989, 3.708, 5.55], [3.14, 2.828, 10.952], [0.919, 9.045, 9.93], [3.377, 1.341, 7.49], [4.128, 6.889, 13.031], [1.363, 6.176, 7.012], [2.046, 0.352, 15.624], [5.959, 2.256, 6.3], [6.706, 2.28, 14.281], [1.162, 3.162, 7.376], [6.44, 9.789, 7.258], [9.472, 2.444, 16.327], [0.976, 7.395, 9.951], [9.429, 10.481, 11.149], [8.837, 1.728, 7.52], [5.156, 6.067, 6.18], [8.263, 9.516, 9.076], [6.666, 4.734, 7.92], [5.213, 7.354, 9.378], [9.12, 5.907, 11.342], [4.788, 8.552, 5.634], [0.827, 6.604, 13.718], [5.341, 8.67, 10.418], [4.737, 2.256, 7.4], [6.909, 0.337, 10.814], [1.644, 3.34, 8.931], [6.424, 5.077, 6.326], [4.38, 2.085, 11.627], [7.543, 4.14, 18.114], [5.362, 4.608, 13.846], [10.303, 4.863, 11.851], [8.926, 6.031, 8.191], [8.643, 1.626, 9.128], [3.774, 10.405, 6.906], [3.419, 6.348, 11.684], [8.551, 8.607, 16.594], [4.245, 7.67, 8.137], [7.83, 5.786, 5.825], [4.416, 0.585, 11.079], [1.404, 4.589, 6.689], [2.546, 5.071, 12.54], [0.52, 10.128, 11.15], [8.938, 6.659, 6.68], [8.978, 0.225, 6.908], [5.756, 1.676, 16.599], [2.813, 1.052, 8.987], [10.009, 6.999, 10.522], [2.076, 2.104, 9.949], [1.116, 1.142, 10.814], [5.7, 3.141, 13.336], [7.934, 5.285, 10.355], [8.029, 9.513, 7.466], [4.241, 9.731, 18.014], [9.617, 1.554, 25.156], [4.369, 9.387, 24.055], [0.87, 7.948, 25.579], [6.118, 1.552, 25.156], [0.926, 3.167, 20.144], [9.617, 6.803, 25.155], [4.369, 9.633, 21.728], [2.619, 8.271, 23.762], [7.867, 9.39, 24.058], [2.618, 6.8, 25.152], [4.34, 4.491, 21.953], [0.865, 5.508, 25.521], [0.868, 4.137, 24.053], [9.635, 5.7, 21.489], [7.863, 5.51, 25.528], [2.634, 0.582, 21.433], [0.748, 9.664, 21.925], [7.869, 2.702, 25.582], [7.857, 7.74, 17.793], [6.118, 3.023, 23.766], [6.24, 9.435, 19.769], [7.869, 7.952, 25.582], [4.367, 7.948, 25.581], [7.866, 4.14, 24.056], [2.614, 4.495, 20.078], [7.936, 8.15, 20.179], [6.032, 0.427, 21.346], [7.883, 9.622, 21.822], [2.618, 3.02, 23.761], [4.366, 2.699, 25.58], [4.11, 8.448, 19.822], [7.863, 0.261, 25.53], [9.606, 0.301, 23.571], [9.638, 9.682, 19.781], [4.371, 3.951, 18.282], [0.87, 2.699, 25.58], [2.614, 0.296, 23.57], [2.654, 5.896, 21.508], [0.905, 6.966, 21.835], [7.914, 6.936, 21.796], [4.36, 3.189, 20.319], [9.701, 4.336, 19.942], [0.862, 4.397, 21.896], [2.681, 1.942, 19.76], [0.868, 9.387, 24.054], [9.617, 8.275, 23.767], [6.113, 0.3, 23.57], [0.865, 0.258, 25.523], [4.368, 4.138, 24.053], [2.615, 5.546, 23.569], [7.764, 1.598, 21.239], [7.762, 1.624, 18.32], [6.118, 6.8, 25.155], [6.112, 5.549, 23.569], [6.232, 5.654, 21.464], [0.901, 1.682, 21.633], [6.6, 6.653, 19.738], [4.368, 0.257, 25.526], [10.128, 9.039, 16.672], [6.119, 8.273, 23.767], [4.383, 1.7, 21.775], [9.606, 5.55, 23.569], [8.045, 3.123, 19.826], [9.588, 0.531, 21.391], [9.618, 3.024, 23.767], [2.618, 1.551, 25.153], [0.783, 8.337, 20.368], [4.368, 5.506, 25.525], [2.311, 7.12, 19.66], [7.988, 4.399, 21.903], [4.413, 6.94, 21.239], [0.896, 2.984, 15.806], [8.318, 6.462, 12.603], [7.533, 3.006, 16.47], [1.095, 1.238, 14.683], [2.663, 6.661, 16.087], [2.698, 5.336, 17.954], [6.201, 3.977, 20.296], [0.681, 4.089, 14.21], [8.387, 7.948, 15.121], [5.682, 9.91, 12.959], [9.699, 7.109, 19.931], [3.988, 8.277, 16.475], [2.179, 9.243, 15.498], [2.428, 9.622, 19.999], [0.254, 8.484, 14.377], [6.195, 0.15, 17.933], [3.578, 5.559, 14.654], [2.95, 3.911, 15.817], [6.422, 5.972, 17.655], [9.768, 0.601, 17.793], [0.805, 9.528, 12.604], [5.376, 1.4, 19.472], [4.346, 2.08, 13.317], [6.95, 6.427, 14.21], [3.582, 0.879, 15.535], [5.394, 0.547, 14.647], [4.432, 7.161, 18.151], [5.16, 6.692, 15.627], [1.274, 3.594, 17.88], [1.55, 0.988, 17.082], [7.324, 4.871, 15.724], [9.901, 1.818, 19.687], [3.57, 2.07, 17.532]]}, "structure_after_r2SCAN": {"cell_angstrom": [10.5, 10.5, 31.0], "elements": "Si O O O O O O Si O Si O O Si O Si Si O O O O O O O Si O Si Si Si O Si O O Si O Si O O O Si Si O O O O O O Si Si O O O O O O Si Si O O O O O Si Si O O O O Si O Si O Si O Hf Hf O Hf Hf Hf O O Hf Hf O O Hf Hf O Hf O O O O O O O Hf O Hf Hf O O O Hf O O O O O O Hf O O Hf O O O Hf O O O Hf O O O Hf O Hf O O O O O O O Hf Hf O Hf Hf O O O O Zr O Zr O O Dy O O O O O Zr O O Dy Zr Zr O Dy Dy O O O Dy O Zr O O O O O O Dy", "tags": "000101010101000101100110101010011100000101101001111000110010110010111110122221212221221211212122211112212211221111111222222112211121212112212111111111111111111111111111111111111", "positions_angstrom": [[4.192, 7.309, 6.54], [10.113, 2.678, 7.216], [5.676, 0.878, 5.418], [5.854, 3.033, 11.43], [7.445, 2.252, 6.923], [8.24, 10.128, 16.57], [2.158, 2.069, 6.694], [5.644, 10.006, 11.24], [2.629, 6.923, 6.312], [1.069, 5.075, 12.79], [1.363, 6.406, 8.64], [2.218, 7.178, 10.92], [7.486, 5.762, 8.874], [6.693, 7.176, 8.761], [5.198, 10.013, 6.237], [8.353, 0.296, 10.043], [8.448, 8.192, 6.673], [4.576, 6.191, 10.355], [5.889, 9.532, 15.621], [10.499, 6.681, 6.272], [5.989, 3.708, 5.55], [3.179, 2.832, 10.907], [0.941, 9.114, 9.819], [3.377, 1.341, 7.49], [4.12, 7.0, 12.885], [1.363, 6.176, 7.012], [2.324, 0.342, 15.351], [5.959, 2.256, 6.3], [6.966, 2.359, 13.978], [1.162, 3.162, 7.376], [6.44, 9.789, 7.258], [9.756, 2.44, 16.053], [1.01, 7.469, 9.881], [9.459, 10.468, 11.138], [8.837, 1.728, 7.52], [5.156, 6.067, 6.18], [8.263, 9.516, 9.076], [6.666, 4.734, 7.92], [5.213, 7.354, 9.378], [9.28, 5.867, 11.197], [4.788, 8.552, 5.634], [1.048, 6.465, 13.58], [5.339, 8.67, 10.382], [4.737, 2.256, 7.4], [6.93, 0.363, 10.772], [1.644, 3.34, 8.931], [6.424, 5.077, 6.326], [4.472, 2.12, 11.498], [7.898, 4.163, 17.827], [5.612, 4.703, 13.558], [10.531, 4.848, 11.556], [8.926, 6.031, 8.191], [8.643, 1.626, 9.128], [3.774, 10.405, 6.906], [3.446, 6.381, 11.559], [8.859, 8.609, 16.367], [4.245, 7.67, 8.137], [7.83, 5.786, 5.825], [4.451, 0.597, 11.015], [1.404, 4.589, 6.689], [2.712, 5.036, 12.309], [0.556, 10.146, 11.087], [8.938, 6.659, 6.68], [8.978, 0.225, 6.908], [6.049, 1.721, 16.316], [2.813, 1.052, 8.987], [10.04, 7.082, 10.436], [2.086, 2.116, 9.942], [1.113, 1.178, 10.804], [5.922, 3.218, 13.072], [8.004, 5.26, 10.323], [8.029, 9.513, 7.466], [4.523, 9.751, 17.735], [9.947, 1.592, 24.797], [4.699, 9.426, 23.696], [1.2, 7.987, 25.221], [6.448, 1.59, 24.798], [1.248, 3.198, 19.791], [9.947, 6.842, 24.796], [4.698, 9.675, 21.38], [2.949, 8.309, 23.404], [8.197, 9.428, 23.699], [2.948, 6.838, 24.793], [4.659, 4.526, 21.606], [1.195, 5.546, 25.163], [1.198, 4.175, 23.695], [9.959, 5.745, 21.138], [8.193, 5.548, 25.17], [2.956, 0.618, 21.089], [1.062, 9.7, 21.573], [8.199, 2.741, 25.223], [8.103, 7.739, 17.513], [6.448, 3.061, 23.408], [6.575, 9.499, 19.433], [8.199, 7.99, 25.224], [4.697, 7.987, 25.222], [8.197, 4.178, 23.698], [2.949, 4.518, 19.735], [8.239, 8.183, 19.849], [6.348, 0.478, 21.0], [8.209, 9.649, 21.482], [2.948, 3.058, 23.402], [4.696, 2.738, 25.222], [4.417, 8.468, 19.507], [8.193, 0.299, 25.172], [9.936, 0.339, 23.212], [9.943, 9.733, 19.445], [4.705, 4.008, 17.915], [1.2, 2.737, 25.221], [2.944, 0.334, 23.211], [2.954, 5.925, 21.161], [1.212, 7.011, 21.494], [8.227, 6.955, 21.454], [4.685, 3.23, 19.986], [10.04, 4.393, 19.595], [1.197, 4.441, 21.541], [3.01, 1.968, 19.428], [1.199, 9.425, 23.695], [9.947, 8.313, 23.408], [6.443, 0.338, 23.212], [1.195, 0.296, 25.165], [4.698, 4.176, 23.695], [2.945, 5.584, 23.21], [8.071, 1.629, 20.912], [8.048, 1.635, 18.016], [6.448, 6.839, 24.797], [6.442, 5.587, 23.21], [6.529, 5.696, 21.126], [1.227, 1.714, 21.284], [6.838, 6.74, 19.436], [4.698, 0.296, 25.167], [10.44, 9.0, 16.506], [6.449, 8.312, 23.408], [4.705, 1.749, 21.442], [9.936, 5.588, 23.211], [8.383, 3.178, 19.529], [9.902, 0.566, 21.054], [9.948, 3.063, 23.408], [2.948, 1.589, 24.795], [1.092, 8.371, 20.024], [4.698, 5.545, 25.166], [2.617, 7.143, 19.336], [8.317, 4.415, 21.53], [4.708, 6.972, 20.938], [1.174, 2.944, 15.522], [8.597, 6.35, 12.535], [7.829, 3.012, 16.198], [1.402, 1.224, 14.387], [2.913, 6.72, 15.834], [2.978, 5.343, 17.627], [6.508, 4.04, 19.936], [0.814, 3.928, 13.881], [8.734, 7.96, 14.89], [5.766, 9.87, 12.856], [9.998, 7.156, 19.597], [4.278, 8.319, 16.198], [2.461, 9.241, 15.248], [2.744, 9.647, 19.681], [0.54, 8.369, 14.244], [6.507, 0.15, 17.622], [3.811, 5.613, 14.405], [3.148, 3.968, 15.524], [6.628, 5.924, 17.415], [10.057, 0.615, 17.512], [0.922, 9.482, 12.486], [5.653, 1.435, 19.127], [4.56, 2.175, 13.181], [7.237, 6.46, 14.088], [3.863, 0.865, 15.312], [5.671, 0.623, 14.436], [4.708, 7.178, 17.856], [5.4, 6.702, 15.397], [1.584, 3.573, 17.612], [1.818, 1.003, 16.794], [7.577, 4.888, 15.498], [10.191, 1.872, 19.374], [3.866, 2.063, 17.272]]}, "notes_on_the_results": {"known_limit": "Where our DFT code holds a lanthanide's 4f shell in the core, it uses pslibrary's PAW files with an added f projector. That projector was set by agreement with VASP, so a repeat in VASP isn't wholly independent. "}, "run_times": ["melt and quench of 2 cells with the learned potential PET-MAD, 64 runs (177 atoms): 2,281 to 5,021 s each on 4 vCPUs (AMD EPYC, Intel Xeon).", "r²SCAN relaxation in our DFT code, 128 runs (177 atoms): 111 to 1,542 s each on 16 vCPUs (AMD EPYC, Intel Xeon).", "HSE06 single point in our DFT code, 4 runs (177 atoms): 526 to 774 s each on 16 vCPUs (AMD EPYC)."]}